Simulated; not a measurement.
{"formula": "Sc2InN", "space_group": "Cmcm", "property": "magnetic ground state among collinear orders", "method": {"name": "r²SCAN", "program": "dft", "known_error": "On metals with no moment on V to Ni or in an f shell in our tests, it told rightly whether a magnet has a net moment or is an antiferromagnet in 4 of 7, gave moments to 7 of 18 that have no magnetic order, and made weak magnets' moments several times too large. Its competing phases and elements may have used any of our builds. Put on one zero, their energies agreed within 0.13 meV per atom in nine of ten, but about one magnetic run in fifty ended in another state."}, "notes": ["The moments are spins alone, and a site's is that within a sphere whose radius is about 0.4 of its atom's shortest bond.", "A label such as Sc1 counts that element's sites, in the structure's order."], "caution": "Some of these results are doubtful; see the notes after them.", "structure": {"cell": {"a": 3.265, "b": 18.291, "c": 4.515}, "sites": [["Sc", "4c", 0, 0.1202, 0.25], ["Sc", "4c", 0, 0.2862, 0.25], ["In", "4c", 0, 0.4538, 0.25], ["N", "4c", 0, 0.703, 0.25]], "relaxed_in": "r²SCAN", "starting_structure": "a calculated one from the Alexandria database"}, "values": {"magnetic_order": "ferromagnetic", "kind_of_order_is_decided_in_this_method": false, "net_moment_μB_per_formula_unit": 0.54, "magnetisation_T": 0.093, "site_moments_μB": {"Sc1": 0.11, "Sc2": 0.11}, "spin_polarisation_at_fermi_level_percent": -10, "list_of_orders": [{"order": "parallel spins", "energy_meV_per_magnetic_atom": 0}, {"order": "no moments", "energy_meV_per_magnetic_atom": 18.5}]}, "ground_state": {"method": "r²SCAN", "program": "dft", "energy_above_hull_meV_per_atom": 80}, "notes_on_the_results": {"notes": ["By their coarse meshes of k-points, the list's energies can be several meV off.", "The polarisation is averaged over about 0.1 eV, and is negative since it favours the minority spin.", "The magnetic order is undecided, since a rougher run with opposed spins, which are slight within the atomic spheres, ended near or below parallel spins and wasn't followed up. The values are for the lowest of the other states. The pairs that N bridges at over 140° are Sc–N–Sc at 4.46 Å (180°) and 4.51 Å (170°). DFT often gives a metal weak moments that the real one lacks, so this one's may not be real.", "No state is clearly lower than this one, of those found from seven collinear starts. The list's distances and energies, per Sc, are from rougher runs with fewer k-points, on the structure relaxed from parallel spins. With the two compared states relaxed and with the full k-points, the best other state lies 18.3 meV per Sc higher. One rougher run, whose opposed spins are slight within the atomic spheres, ended 1.9 meV per Sc above parallel spins, and isn't counted among the other states. So parallel spins may lead by less or not at all."]}}